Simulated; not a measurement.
{"formula": "K4BaGe3O9", "space_group": "C2", "property": "spin–orbit splittings at the band edges", "method": {"name": "r²SCAN with spin–orbit coupling", "program": "dft", "known_error": "In our tests on 11 semiconductors with no atom heavier than tellurium, r²SCAN's split-off energies were typically 5% under the measured ones (in Carrier and Wei, arXiv:cond-mat/0403409), while its gaps are usually too narrow, and its spin splittings have had only one test against measurement (Sakano et al., arXiv:1205.3005)."}, "notes": ["The bands, and so the gap, were made self-consistent with spin–orbit coupling, with no atom moved.", "Coordinates of k are in the reciprocal axes of the conventional cell.", "The remaining notes are on the crystal's structure and ground state.", "The gap in r²SCAN is typically 20 to 30% too narrow, by our tests."], "structure": {"cell": {"a": 8.369, "b": 12.365, "c": 11.375, "beta": 90.69}, "sites": [["K", "2a", 0, 0, 0], ["K", "2a", 0, 0.4043, 0], ["K", "2b", 0, 0.4289, 0.5], ["K", "2b", 0, 0.9412, 0.5], ["K", "4c", 0.0535, 0.6289, 0.7549], ["K", "4c", 0.2256, 0.9272, 0.7504], ["Ba", "4c", 0.0087, 0.1853, 0.2741], ["Ge", "4c", 0.1976, 0.7065, 0.024], ["Ge", "4c", 0.1949, 0.6983, 0.4671], ["Ge", "4c", 0.2219, 0.8836, 0.2409], ["O", "2a", 0, 0.6511, 0], ["O", "2b", 0, 0.6463, 0.5], ["O", "4c", 0.0732, 0.4028, 0.7478], ["O", "4c", 0.1002, 0.993, 0.2608], ["O", "4c", 0.1536, 0.7791, 0.3377], ["O", "4c", 0.173, 0.8352, 0.0957], ["O", "4c", 0.2003, 0.0865, 0.5773], ["O", "4c", 0.2127, 0.1137, 0.8837], ["O", "4c", 0.2165, 0.2376, 0.1091], ["O", "4c", 0.2309, 0.2785, 0.4212]], "relaxed_in": "r²SCAN", "starting_structure": "a measured one from the Crystallography Open Database"}, "values": {"r²SCAN_gap_without_the_coupling_eV": 4.07, "r²SCAN_gap_with_the_coupling_eV": 4.07, "valence_top_at": "near k = (0, 0.5, 0)", "conduction_bottom_at": "Γ", "valence_spin_splitting_meV": 2, "conduction_spin_splitting_meV": 0, "conduction_spin_splitting_coefficient_α_eV_Å": "under 0.05"}, "ground_state": {"method": "r²SCAN", "program": "dft", "energy_above_hull_meV_per_atom": 5, "magnetic_order": "none"}, "notes_on_the_results": {"notes": ["Without the coupling, neither edge is a threefold level that lies clear of the other bands, so no split-off energy is given.", "Spins at the valence edge: the band's two branches lie 2.1 meV apart. The edge is a valley away from the k-points at which time reversal makes them meet, so it has no linear coefficient.", "Spins at the conduction edge: the band's two branches lie within 1 meV of each other. Near Γ they have no splitting that is linear in k, or one with a coefficient under 0.05 eV Å."]}, "run_times": {"this_property": ["r²SCAN+SOC single point with band energies (34 atoms, 18 k-points, with a search for the band edges over many further k-points): 2.5 min on 16 vCPUs (AMD EPYC)."]}}